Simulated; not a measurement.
{"formula": "Y6Ge2BiSe3", "space_group": "C2/m", "property": "electric field gradients and quadrupole couplings", "method": {"name": "r²SCAN+rVV10", "program": "dft", "known_error": "In our tests on 74 crystals, 83 quadrupole couplings of various elements lay typically 10% from the measured ones, and within 25% four times in five, though small ones can be far off."}, "notes": ["The gradients are for atoms at rest. Vzz is the tensor's principal value of largest size. A coupling is the size of eQVzz/h, for the isotope's tabulated quadrupole moment Q (Stone, IAEA, INDC(NDS)-0833, 2021, and for Bi arXiv:2503.19488). A site's number counts its element's sites in the structure's order. The gradients are calculated with harder PAW data than usual, which can change the gradients at elements other than Bi by about a tenth.", "Spin–orbit coupling is left out, which can move the gradients at and beside Bi. In our tests it moved some heavy elements' by next to nothing, and Bi's in Bi₂Se₃ by over half."], "caution": "Some of these results are doubtful; see the notes after them.", "structure": {"cell": {"a": 18.166, "b": 4.168, "c": 8.364, "beta": 102.85}, "sites": [["Y", "4i", 0.1711, 0, 0.5761], ["Y", "4i", 0.1718, 0, 0.1014], ["Y", "4i", 0.4935, 0, 0.7362], ["Ge", "4i", 0.3328, 0, 0.6649], ["Bi", "2a", 0, 0, 0], ["Se", "2c", 0, 0, 0.5], ["Se", "4i", 0.3357, 0, 0.1663]], "relaxed_in": "r²SCAN+rVV10", "starting_structure": "a calculated one from the Alexandria database"}, "values": {"sites": {"Y1": {"Vzz_1e21_V_per_m2": 1.24, "asymmetry": 0.02}, "Y2": {"Vzz_1e21_V_per_m2": -0.83, "asymmetry": 0.81}, "Y3": {"Vzz_1e21_V_per_m2": -0.79, "asymmetry": 0.57}, "Ge": {"Vzz_1e21_V_per_m2": 1.04, "asymmetry": 0.08, "isotope": "73Ge", "quadrupole_coupling_size_MHz": 4.92, "highest_NQR_line_MHz": 0.82}, "Bi": {"Vzz_1e21_V_per_m2": 4.32, "asymmetry": 0.32, "Vzz_axis": "at 56° to its shortest bond (to Y)", "isotope": "209Bi", "quadrupole_coupling_size_MHz": 44.1, "highest_NQR_line_MHz": 7.29}, "Se1": {"Vzz_1e21_V_per_m2": -3.2, "asymmetry": 0.2}, "Se2": {"Vzz_1e21_V_per_m2": -3.16, "asymmetry": 0.15}}}, "ground_state": {"method": "r²SCAN+rVV10", "program": "dft", "energy_above_hull_meV_per_atom": 37, "magnetic_order": "none"}, "notes_on_the_results": {"notes": ["At Bi, a coarser mesh of k-points changes the gradient by 12%.", "By Löwdin's projections, Bi's p orbital along the axis of Vzz holds 1.33 electrons, and the two across it 1.30 each on average. These counts move charge from anions to cations, so they compare only between sites with like neighbours, and to about 0.03 electron. In our tests an imbalance of under 0.2 electron followed the gradient poorly.", "At Y1, Y2, Y3, Ge, Se1 and Se2, a coarser mesh of k-points may change the gradient by up to a quarter, or by 0.04 × 10²¹ V/m² where it is small.", "Where the asymmetry is near 1, Vzz's sign and axis say little."]}, "run_times": {"this_property": ["r²SCAN+rVV10 single point with electric field gradients, 2 runs (12 atoms, 800 eV cutoff): 29 s (288 k-points) and 2.6 min (648 k-points) on 16 vCPUs.", "r²SCAN+rVV10 single point (12 atoms, 288 k-points): 13 s on 16 vCPUs (AMD EPYC).", "Together these used 52 vCPU-minutes."]}}